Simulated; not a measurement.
{"formula": "BaAg2MnS4", "space_group": "I222", "property": "relaxed structure and formation energy", "method": {"name": "r²SCAN", "program": "dft", "known_error": "On magnetic metals in our tests, it missed measured formation enthalpies by 0.08 eV per atom and volumes by 2% on average. Its competing phases and elements may have used any of our builds. Put on one zero, their energies agreed within 0.13 meV per atom in nine of ten, but about one magnetic run in fifty ended in another state."}, "notes": ["A learned potential took the relaxation's first steps, and DFT finished it. No distortion of lower symmetry was looked for, except any that an order of spins or orbitals brings, so the crystal may be unstable against one.", "The hull is built from a list of measured and predicted phases of these elements, in the same method. Most of those were relaxed by a learned potential and then loosely by DFT, which in a few left the potential's cell as it was.", "In our tests the cohesive energies of 22 transition metals missed by 0.4 eV per atom on average, and a compound carries its elements' errors in proportion.", "The states at the Fermi level are averaged over about 0.1 eV.", "Our list of phases has no other structure of this formula, so none was compared.", "Without a U, r²SCAN can turn an insulating sulfide or selenide with moments into a metal, as r²SCAN did GaV₄S₈ in our tests, though most such metals had no gap in HSE06 either.", "r²SCAN can give a metal moments that are too large, or that the real one lacks, and can choose the wrong order."], "structure": {"cell": {"a": 6.328, "b": 7.123, "c": 8.128}, "sites": [["Ag", "4i", 0, 0, 0.3065], ["Ba", "2b", 0.5, 0, 0], ["Mn", "2d", 0, 0.5, 0], ["S", "8k", 0.1797, 0.302, 0.166]], "relaxed_in": "r²SCAN", "before_relaxation": {"source": "a calculated one from the Alexandria database", "space_group": "I222", "cell": {"a": 6.285, "b": 7.274, "c": 8.135}, "sites": [["Ag", "4i", 0, 0, 0.3129], ["Ba", "2b", 0.5, 0, 0], ["Mn", "2d", 0, 0.5, 0], ["S", "8k", 0.1773, 0.3039, 0.1585]]}}, "values": {"formation_energy_eV_per_atom": -0.907, "energy_above_hull_meV_per_atom": 70, "cohesive_energy_eV_per_atom": 3.76, "band_gap_eV": 0.0, "states_at_fermi_level_per_eV_per_atom": 0.39, "unenhanced_sommerfeld_coefficient_mJ_per_K2_per_mol_of_atoms": 0.91, "density_g_per_cm3": 4.86, "volume_Å3_per_atom": 22.9, "magnetic_order": "ferromagnetic", "kind_of_order_is_decided_in_this_method": true, "net_moment_μB_per_formula_unit": 3.2, "dimensions_of_bonding": 3, "is_polar": false, "nearest_neighbours_Å": {"Mn–S": 2.26, "Ag–S": 2.48, "Ba–S": 3.25}, "neighbours": {"Ag": "4 S (2 at 2.48 and 2 at 2.69 Å) and 1 Ag at 3.14 Å [AgS₄, with angles of 86, 98, 130 and 170°]", "Ba": "8 S (4 at 3.25 and 4 at 3.26 Å) [BaS₈ triangular dodecahedron]", "Mn": "4 S at 2.26 Å [MnS₄ tetrahedron, angles 103 to 120°]", "S": "1 Mn at 2.26 Å, 2 Ag at 2.48 and 2.69 Å and 2 Ba at 3.25 and 3.26 Å"}, "shortest_distances_of_other_pairs_Å": {"Ag–Mn": 3.53, "Ag–Ba": 3.89}, "lowest_mixture_of_other_formulas": [{"formula": "BaMnS3", "space_group": "Pnma", "share_of_atoms": 0.481, "formation_energy_eV_per_atom": -1.486, "structure_is_from": "OQMD"}, {"formula": "BaAg8S5", "space_group": "P2_1/m", "share_of_atoms": 0.404, "formation_energy_eV_per_atom": -0.473, "structure_is_from": "the Materials Project"}, {"formula": "AgMn2S4", "space_group": "Fd-3m", "share_of_atoms": 0.101, "formation_energy_eV_per_atom": -0.697, "structure_is_by_analogy": true}, {"formula": "AgS2", "space_group": "Pa-3", "share_of_atoms": 0.014, "formation_energy_eV_per_atom": -0.08, "structure_is_by_analogy": true}], "energy_above_that_mixture_meV_per_atom": 70}, "notes_on_the_results": {"notes": ["Through its 4 S, Ag shares edges with 4 Ba, and corners with 4 Ag (Ag–S–Ag 140°) and 4 Mn. Through its 8 S, Ba shares edges with 8 Ag and 2 Mn, and corners with 8 Ba and 4 Mn. Through its 4 S, Mn shares edges with 2 Ba, and corners with 8 Ag and 4 Ba.", "The formation energy is relative to fcc Ag, bcc Ba, antiferromagnetic δ-Mn (lower in r²SCAN than its usual form) and orthorhombic S₈."]}, "run_times": {"relaxation_and_ground_state": ["The learned potential PET-OMat, first guess at the structure, which DFT may not use (8 atoms): 10 s on 4 vCPUs (AMD EPYC).", "r²SCAN single point, 5 runs (8 atoms, spin-polarised): from 16 s (4×4×4 k-mesh) to 29 s (256 k-points, light settings) on 4 vCPUs (AMD EPYC), summing to 2.1 min.", "r²SCAN single point, 8 runs (spin-polarised): from 16 s (16 atoms, 96 k-points, light settings) to 99 s (32 atoms, 128 k-points) on 16 vCPUs (AMD EPYC), summing to 4.4 min.", "r²SCAN relaxation, 3 runs (spin-polarised): from 28 s (8 atoms, 6×6×6 k-mesh, 9 steps) to 1.7 min (32 atoms, 64 k-points, 5 steps) on 16 vCPUs (AMD EPYC), summing to 2.9 min.", "r²SCAN single point with band energies (8 atoms, 8×8×8 k-mesh, bands at 188 k-points, spin-polarised): 38 s on 16 vCPUs (AMD EPYC).", "Together these used 2.3 vCPU-hours."]}}